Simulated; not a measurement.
{"formula": "Cs2Hg2GeI4", "space_group": "I4/mmm", "property": "relaxed structure and formation energy", "method": {"name": "r²SCAN+rVV10", "program": "our DFT code"}, "notes": ["A learned potential took the relaxation's first steps, and DFT finished it. No distortion of lower symmetry was looked for, except any that an order of spins or orbitals brings, so the crystal may be unstable against one.", "The values with spin–orbit coupling rest on a further run, with no atom moved. All the others leave it out. In our tests on six compounds, our DFT code and VASP differed by 0.01 eV per atom on average in the coupling's effect on the formation energy.", "The hull is built from a list of measured and predicted phases of these elements, in the same method. Most of those were relaxed by a learned potential and then loosely by DFT, which in a few left the potential's cell as it was.", "Our list of phases has no other structure of this formula, so none was compared.", "With spin–orbit coupling a gap in r²SCAN+rVV10 is usually too narrow, so it needn't be nearer the real one than the gap without."], "caution": "Some of these results are doubtful; see the notes after them.", "values": {"formation_energy_eV_per_atom": -0.89, "energy_above_hull_meV_per_atom": 43, "cohesive_energy_eV_per_atom": 2.33, "band_gap_eV": 0.31, "gap_is_direct": false, "least_direct_gap_eV": 0.99, "density_g_per_cm3": 5.98, "volume_Å3_per_atom": 38.48, "magnetic_order": "none", "formation_energy_with_spin_orbit_eV_per_atom": -0.869, "band_gap_with_spin_orbit_eV": 0.19, "least_direct_gap_with_spin_orbit_eV": 0.89, "dimensions_of_bonding": 3, "is_polar": false, "nearest_neighbours_Å": {"Hg–Ge": 2.83, "Ge–I": 2.99, "Cs–I": 3.83}, "neighbours": {"Cs": "8 I at 3.83 Å [CsI₈ cube]", "Hg": "1 Ge at 2.83 Å and 1 Hg at 3.13 Å (Ge–Hg–Hg 180°)", "Ge": "2 Hg at 2.83 Å and 4 I at 2.99 Å", "I": "1 Ge at 2.99 Å and 4 Cs at 3.83 Å"}, "lowest_mixture_of_other_formulas": [{"formula": "Cs3HgI5", "space_group": "Pbca", "share_of_atoms": 0.667, "formation_energy_eV_per_atom": -1.335, "structure_is_from": "the Materials Project"}, {"formula": "HgI", "space_group": "I4/mmm", "share_of_atoms": 0.148, "formation_energy_eV_per_atom": -0.295, "structure_is_from": "the Materials Project"}, {"formula": "Ge", "share_of_atoms": 0.111}, {"formula": "Hg", "share_of_atoms": 0.074}], "energy_above_that_mixture_meV_per_atom": 43}, "structure": {"cell": {"a": 8.874, "c": 8.796}, "sites": [["Cs", "4d", 0, 0.5, 0.25], ["Hg", "4e", 0, 0, 0.3221], ["Ge", "2a", 0, 0, 0], ["I", "8h", 0.2379, 0.2379, 0]], "relaxed_in": "r²SCAN+rVV10", "before_relaxation": {"source": "a calculated one from the Alexandria database", "space_group": "I4/mmm", "cell": {"a": 8.877, "c": 9.702}, "sites": [["Cs", "4d", 0, 0.5, 0.25], ["Hg", "4e", 0, 0, 0.2977], ["Ge", "2a", 0, 0, 0], ["I", "8h", 0.2406, 0.2406, 0]]}}, "notes_on_the_results": {"notes": ["With a gap as narrow as this crystal's, r²SCAN+rVV10 can put the wrong valley lowest, as it does in Ge.", "The formation energy is relative to bcc Cs, solid Hg, diamond Ge and solid I₂.", "No moments survive from a start with parallel spins.", "The band gap is indirect, from a point near k = (0, 0, 0.29) to the zone-boundary point k = (0.5, 0, 0.5). The least direct gap lies at the zone-boundary point k = (0.5, 0, 0.5). Here k is in the reciprocal axes of the conventional cell.", "In r²SCAN+rVV10, a gap as narrow as this crystal's is often half the real one, or less."], "on_the_method": {"known_error": "On compounds with a large volume per atom in our tests, it missed measured formation enthalpies by 0.06 eV per atom and volumes by 1.7% on average. Its competing phases and elements may have used any of our builds. Put on one zero, their energies agreed within 0.13 meV per atom in nine of ten, but about one magnetic run in fifty ended in another state."}}, "run_times": {"relaxation_and_ground_state": ["The learned potential PET-MAD, first guess at the structure, which DFT may not use (9 atoms): 11 s on 4 vCPUs (AMD EPYC).", "Our DFT code, r²SCAN+rVV10 single point, 2 runs (9 atoms): 14 s (3×3×3 k-mesh, spin-polarised) and 14 s (32 k-points) on 4 vCPUs (Intel Xeon).", "Our DFT code, r²SCAN+rVV10 relaxation, 2 runs (9 atoms, 3×3×3 k-mesh): 13 s (2 steps) and 25 s (9 steps) on 4 vCPUs (Intel Xeon).", "Our DFT code, r²SCAN+rVV10 relaxation (9 atoms, 5×5×5 k-mesh, 6 steps): 13 s on 16 vCPUs (Intel Xeon).", "Our DFT code, r²SCAN+rVV10 single point with band energies (9 atoms, 4×4×4 k-mesh, bands at 61 k-points): 4 s on 16 vCPUs (AMD EPYC).", "Our DFT code, r²SCAN+rVV10 single point with band energies (9 atoms, 4×4×4 k-mesh, bands at 30 k-points): 22 s on 4 vCPUs (Intel Xeon).", "Our DFT code, r²SCAN+rVV10+SOC single point with band energies, 2 runs (9 atoms, 32 k-points): 12 s (with a search for the band edges over many further k-points) and 14 s (bands at 9 k-points) on 16 vCPUs (Intel Xeon).", "Together these used 18 vCPU-minutes."]}}